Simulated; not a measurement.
{"formula": "LaMgPdGe2", "space_group": "I-4m2", "property": "surface energy and work function", "of": {"face": "(1 0 1)", "terminations": ["half a plane of La, with Mg at 1.00 Å beneath it as cut", "half a plane of La, with Pd at 1.00 Å beneath it as cut"]}, "method": {"name": "r²SCAN on a slab", "program": "dft", "known_error": "In our r²SCAN tests, work functions were 0.2 eV too low on average and up to 0.7 (37 faces of 16 crystals), and five elements' mean surface energies within 21% of measurement; compounds' are untested."}, "notes": ["The surface stress is rough: in our test on one face of a metal, it went from 0.8 to 1.9 N/m with the mesh and the thickness.", "The cut leaves half of one plane on each side, and a face that ends in a whole plane can have very different values.", "The cut breaks 15.7 La–Ge (3.26 Å), 7.9 La–Mg (3.51 Å), 7.9 La–Pd (3.51 Å), 7.9 Mg–Pd (3.02 Å), 3.9 Mg–Ge (2.63 Å) and 3.9 Pd–Ge (2.63 Å) bonds per nm², for the two new faces together.", "The slab's two sides differ, so its energy and stress are their means, and any pair of numbers is in the order of the terminations.", "The slab is bare and stoichiometric. A learned potential (PET-OMat) chose its cut and starting positions, from which r²SCAN relaxed it, with its middle held. A reconstruction may have been missed, and no other thickness was tried."], "values": {"mean_surface_energy_J_per_m2": 1.31, "work_function_eV": [2.5, 2.69], "mean_tensile_surface_stress_averaged_over_directions_N_per_m": 0.6, "outer_atoms_move_out_from_slab_middle_A": [{"La": -0.32}, {"La": -0.29}]}, "structure": {"cell": {"a": 4.265, "c": 11.148}, "sites": [["La", "2a", 0, 0, 0], ["Mg", "2c", 0, 0.5, 0.25], ["Pd", "2d", 0, 0.5, 0.75], ["Ge", "4e", 0, 0, 0.3882]], "relaxed_in": "r²SCAN", "starting_structure": "a calculated one from the Open Quantum Materials Database", "slab": {"atoms": 40, "thickness_A": 15.9, "surface_cell": {"a": 6.34, "b": 8.53, "gamma": 70.3}}}, "ground_state": {"method": "r²SCAN", "program": "dft", "energy_above_hull_meV_per_atom": 0, "magnetic_order": "none"}, "notes_on_the_results": {"notes": ["Another cut of this face gives 1.22 J/m², as the mean of its two sides."]}, "run_times": {"this_property": ["The learned potential PET-OMat, first guess at the structure, which DFT may not use (5 atoms): 8 s on 4 vCPUs (AMD EPYC).", "The learned potential PET-OMat, screening and relaxations of candidate slabs, 3 runs (at most 112 atoms): from 28 s (1 face) to 2.6 min (12 faces) on 16 vCPUs (AMD EPYC), summing to 3.9 min.", "r²SCAN relaxation in a fixed cell, 7 runs (cell with vacuum): from 41 s (15 atoms, 81 k-points, 5 steps) to 5.0 min (60 atoms, 25 k-points, 5 steps) on 16 vCPUs (Intel Xeon), summing to 17 min.", "r²SCAN single point, 10 runs: from 37 s (15 atoms, 169 k-points, cell with vacuum) to 8.8 min (60 atoms, 49 k-points, cell with vacuum) on 16 vCPUs (Intel Xeon), summing to 25 min.", "r²SCAN single point, 3 runs (5 atoms): from 1.7 min (2,028 k-points) to 2.8 min (2,184 k-points) on 4 vCPUs (Intel Xeon), summing to 6.7 min.", "Together these used 13 vCPU-hours.", "These runs were for 7 cuts of its faces together."]}}